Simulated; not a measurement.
{"formula": "Am3CmZr4O14", "space_group": "R-3m", "property": "Bader charges", "method": {"name": "r²SCAN, with Bader's analysis of the density", "program": "our DFT code", "known_error": "In our tests on over 100 crystals, our DFT code's and VASP's mean charges of an element differed by 0.01 e in the median, and by about 0.3 e at most, in perchlorates, where our DFT code's match a calculation with all the electrons."}, "notes": ["A Bader charge is not an oxidation state: in a salt it's usually smaller, and in an alloy it also counts how the atoms share the space.", "Our own script averages the atoms' charges, and gives any maximum of the density on a bond between two like atoms of a non-metal or metalloid to those atoms.", "The values leave out spin–orbit coupling.", "The remaining notes are on the crystal's structure and ground state.", "Nearly all the compounds of Am and Cm from which the hull is built are copies of like elements' compounds, so a missing competing phase is likelier than usual.", "A partly filled 5f shell has several states in r²SCAN, and a calculation can end in one that is up to 0.1 eV per atom above the lowest, with another gap and another ranking of the magnetic orders. In our tests against measurement, r²SCAN bound trivalent americium too weakly, by about 0.8 eV for each Am atom, and tetravalent by 0.4. So it can make americium divalent where it really isn't.", "The ground state's moments on americium are the spins alone, without the orbital moments that spin–orbit coupling brings. In trivalent americium, the usual kind, the orbital moment cancels the spin, so americium may really have no moment.", "r²SCAN puts the filled 5f levels of americium too high and the empty ones too low, so the real gap may be much wider than r²SCAN's, as it was by 1.5 to 2 eV in our tests of three dioxides.", "With spin–orbit coupling a gap in r²SCAN is usually too narrow, so it needn't be nearer the real one than the gap without.", "r²SCAN can choose the wrong magnetic order, or give one to a crystal that really has none."], "values": {"mean_charges_e": {"Am": 2.11, "Cm": 2.16, "Zr": 2.68, "O": -1.37}, "mean_basin_volumes_Å3": {"Am": 17.6, "Cm": 17.1, "Zr": 10.1, "O": 13.8}}, "structure": {"cell": {"a": 7.537, "c": 18.492}, "sites": [["Am", "9d", 0.5, 0, 0.5], ["Cm", "3a", 0, 0, 0], ["Zr", "3b", 0, 0, 0.5], ["Zr", "9e", 0.5, 0, 0], ["O", "6c", 0, 0, 0.1255], ["O", "18h", 0.1404, 0.8596, 0.4452], ["O", "18h", 0.1405, 0.8595, 0.6947]], "relaxed_in": "r²SCAN", "starting_structure": "a guess, made by putting other elements into another crystal's structure, with its cell estimated from like compounds, by learned potentials and a fit to DFT's volumes"}, "ground_state": {"method": "r²SCAN", "program": "our DFT code", "energy_above_hull_meV_per_atom": 0, "magnetic_order": "ferrimagnetic"}, "run_times": {"this_property": ["Our DFT code, r²SCAN single point with Bader charges (22 atoms, 5×5×5 k-mesh, spin-polarised): 42 s on 16 vCPUs (Intel Xeon)."]}}